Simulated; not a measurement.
{"formula": "ZnCo2F6", "space_group": "P-31m", "property": "phonon spectrum", "method": {"name": "harmonic phonons by finite displacements in r²SCAN+U", "program": "The DFT code for the forces and phonopy 4.13 for the interpolation, with our own scripts for the force constants and sums", "known_error": "In our tests of r²SCAN on magnetic insulators, mostly with a U, the highest optical frequency at Γ, without any longitudinal shift, was typically 1% from the measured one and at worst 35% (17 crystals), and the entropy, which lacks the spins' part, up to 22% too low (4)."}, "notes": ["The force constants are from frozen waves at 4 distinct wavevectors, on a superlattice that is at least 8 Å across.", "The LO–TO splitting is from Born charges and ε∞ found by perturbation theory with PBEsol+U, on the crystal as relaxed in PBEsol+U, with a U of 3.32 eV on Co, so the longitudinal modes and the highest frequency are less sure than the rest.", "The optical frequencies at Γ are without the shift of the longitudinal modes.", "On a superlattice under 10 Å across the displacements may be off by 5% or more, since it has few of the long waves on which they rest.", "The sums over the modes are given whether or not the crystal survives to each temperature, and leave out anharmonicity, thermal expansion and the spins' part.", "An instability between the calculated wavevectors could be missed, as could a weak one to a uniform strain.", "The Debye temperature is that of a Debye spectrum with the same mean frequency, and can lie far from the usual one, which rests on the sound waves.", "The dispersion's lines are in the reciprocal axes of the conventional cell, and run from Γ up to the wave that doubles the primitive cell. A point with * is interpolated, which is least sure for the lowest branches, and can make a real mode imaginary. At ζ = 0 the longitudinal modes have their shift for that direction. On a superlattice under 10 Å across, a low mode with * can be off by half or more, as one was in our test of HfVGe.", "The remaining notes are on the crystal's structure and ground state.", "In our tests on five chlorides and bromides, the gap in r²SCAN with a U was up to 1.5 eV too narrow. We have tested no fluoride, whose gap may be several eV too narrow.", "r²SCAN+U can choose the wrong magnetic order, or give one to a crystal that really has none."], "structure": {"cell": {"a": 5.189, "c": 4.392}, "sites": [["Zn", "1a", 0, 0, 0], ["Co", "2d", "1/3", "2/3", 0.5], ["F", "6k", 0.3304, 0, 0.2562]], "relaxed_in": "r²SCAN+U (U = 2.3 eV on Co)", "starting_structure": "a calculated one from the Alexandria database"}, "values": {"has_imaginary_modes": false, "highest_frequency_cm-1": 509, "optical_frequencies_at_gamma_cm-1": [91, 135, 181, 181, 208, 208, 218, 218, 237, 248, 248, 289, 302, 302, 333, 346, 346, 362, 378, 378, 382, 382, 413, 493], "highest_longitudinal_frequency_at_gamma_cm-1": 502, "frequencies_at_zone_boundary_cm-1": {"L": [73, 102, 113, 120, 140, 146, 164, 167, 199, 202, 208, 242, 253, 272, 283, 286, 307, 330, 345, 348, 366, 367, 398, 407, 442, 454, 477], "M": [92, 103, 111, 113, 138, 153, 173, 176, 181, 187, 224, 229, 263, 267, 269, 282, 310, 318, 325, 336, 369, 380, 410, 420, 437, 468, 506], "A": [107, 107, 124, 126, 126, 141, 166, 166, 183, 241, 241, 257, 257, 260, 263, 281, 281, 286, 286, 350, 378, 378, 395, 434, 434, 475, 500]}, "dispersion_cm-1": {"(ζ, 0, 0)": {"ζ = 0": [0, 0, 0, 91, 135, 181, 181, 208, 213, 218, 234, 237, 248, 248, 289, 302, 302, 333, 346, 353, 362, 378, 382, 382, 413, 493, 502], "ζ = 1/4*": [52, 61, 100, 107, 139, 167, 167, 181, 187, 217, 221, 240, 255, 271, 284, 295, 305, 307, 338, 346, 362, 377, 397, 409, 423, 482, 505], "ζ = 1/2": [92, 103, 111, 113, 138, 153, 173, 176, 181, 187, 224, 229, 263, 267, 269, 282, 310, 318, 325, 336, 369, 380, 410, 420, 437, 468, 506]}, "(ζ, ζ, 0)": {"ζ = 0": [0, 0, 0, 91, 135, 181, 181, 208, 213, 218, 234, 237, 248, 248, 289, 302, 302, 333, 346, 353, 362, 378, 382, 382, 413, 493, 502], "ζ = 1/3*": [105, 105, 107, 117, 117, 155, 162, 181, 181, 213, 213, 258, 258, 259, 268, 273, 287, 287, 356, 356, 367, 370, 419, 419, 453, 453, 505], "ζ = 1/2": [92, 103, 111, 113, 138, 153, 173, 176, 181, 187, 224, 229, 263, 267, 269, 282, 310, 318, 325, 336, 369, 380, 410, 420, 437, 468, 506]}, "(0, 0, ζ)": {"ζ = 0": [0, 0, 0, 91, 181, 181, 183, 208, 208, 218, 218, 238, 248, 248, 289, 302, 302, 333, 346, 346, 378, 378, 382, 382, 413, 485, 493], "ζ = 1/4*": [62, 62, 90, 109, 158, 158, 186, 186, 193, 229, 229, 237, 259, 259, 284, 288, 288, 313, 313, 340, 372, 372, 405, 419, 419, 479, 497], "ζ = 1/2": [107, 107, 124, 126, 126, 141, 166, 166, 183, 241, 241, 257, 257, 260, 263, 281, 281, 286, 286, 350, 378, 378, 395, 434, 434, 475, 500]}}, "density_of_states": {"bin_width_cm-1": 40, "percent_of_modes": [0, 2, 10, 10, 12, 7, 13, 11, 8, 11, 6, 6, 3]}, "mean_frequency_cm-1": 267, "mean_frequency_by_element_cm-1": {"Zn": 182, "Co": 220, "F": 297}, "debye_temperature_of_the_mean_frequency_K": 513, "widest_gap_cm-1": 0, "zero_point_energy_meV_per_atom": 49.7, "vibrational_free_energy_meV_per_atom": {"50 K": 50, "100 K": 48, "200 K": 37, "298 K": 17, "600 K": -84, "1000 K": -275}, "vibrational_entropy_J_per_K_mol_atoms": {"50 K": 1.3, "100 K": 5.7, "200 K": 15.5, "298 K": 23.4, "600 K": 39.5, "1000 K": 51.9}, "isochoric_heat_capacity_J_per_K_mol_atoms": {"50 K": 3.3, "100 K": 9.9, "200 K": 18.2, "298 K": 21.4, "600 K": 24.0, "1000 K": 24.6}, "isochoric_specific_heat_at_298_K_J_per_g_K": 0.647, "mean_on_site_force_constant_N_per_m": {"Zn": 151, "Co": 216, "F": 113}, "rms_displacement_along_one_axis_at_298_K_Å": {"Zn": 0.081, "Co": 0.084, "F": 0.099}, "rms_displacement_along_one_axis_at_0_K_Å": {"Zn": 0.041, "Co": 0.042, "F": 0.061}, "rms_displacement_by_axis_at_298_K_Å": {"Zn": {"c": 0.081, "perpendicular to c": 0.081}, "Co": {"c": 0.098, "perpendicular to c": 0.076}, "F": {"c": 0.104, "perpendicular to c": 0.096}}}, "ground_state": {"method": "r²SCAN+U", "program": "dft", "energy_above_hull_meV_per_atom": 34, "magnetic_order": "antiferromagnetic"}, "notes_on_the_results": {"notes": ["The zone's boundary is listed only where a wave doubles the cell. The softest mode there has 49% of its kinetic energy on Co, 32% on Zn and 20% on F.", "The spectrum has no gap wider than 6 cm⁻¹.", "The forces are those of its calculated antiferromagnetic order at 0 K."]}, "run_times": {"this_property": ["r²SCAN+U single point (18 atoms, 48 k-points, spin-polarised): 16 s on 4 vCPUs (AMD EPYC).", "r²SCAN+U single point, 28 runs (spin-polarised): from 10 s (18 atoms, 48 k-points) to 41 s (36 atoms, 24 k-points) on 16 vCPUs (AMD EPYC), summing to 12 min.", "PBEsol+U single point, 5 runs (18 atoms, spin-polarised): from 6 s (48 k-points, light settings) to 16 s (245 k-points) on 4 vCPUs (AMD EPYC), summing to 49 s.", "PBEsol+U search for the lowest filling of the orbitals, 2 runs (18 atoms, 18 k-points, spin-polarised, light settings): 6 to 21 s each on 4 vCPUs (AMD EPYC).", "PBEsol+U relaxation (18 atoms, 48 k-points, spin-polarised, 5 steps): 14 s on 4 vCPUs (AMD EPYC).", "PBEsol+U single point with band energies (18 atoms, 245 k-points, bands at 51 k-points, spin-polarised): 7 s on 16 vCPUs (AMD EPYC).", "PBEsol+U single point with band energies (18 atoms, 245 k-points, bands at 3 k-points, spin-polarised): 15 s on 4 vCPUs (AMD EPYC).", "PBEsol+U DFPT permittivity and Born charges with their ground state (18 atoms, 48 k-points, spin-polarised): 93 s on 16 vCPUs (AMD EPYC).", "phonopy, phonon spectrum and thermal properties from given force constants (9 atoms): 3 s on 4 vCPUs (AMD EPYC).", "phonopy, phonon density of states from given force constants (9 atoms): 3 s on 4 vCPUs (AMD EPYC).", "phonopy, phonon dispersion from given force constants (9 atoms): 2 s on 4 vCPUs (AMD EPYC).", "Together these used 3.9 vCPU-hours."]}}